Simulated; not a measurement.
{"material": "amorphous SiO₂/largely crystalline HfO₂ with an oxide layer of 75% Cs and 25% Pb", "family": "dipole layers between amorphous silica and largely crystalline hafnia", "design": {"dopant": "Cs", "codopant": "Pb", "share": 25}, "added_cations_1e14_per_cm2": {"Cs": 5.44, "Pb": 1.81}, "method": "Learned potentials made this structure. NEP89 quenched the two films, and PET-MAD relaxed them, and then, with every mass set to 25 u, melted the middle of the stack at 5000 K, held it at 3200 K for 4.5 ps, cooled it to 1400 K in 9 ps and then to 100 K, and relaxed it. r²SCAN at 500 eV (PAW, Γ point, dipole correction) then relaxed it for up to 12 steps, towards 0.12 eV/Å. Atoms tagged 0 stayed where the potentials put them, and those tagged 2 moved as one body. The undoped stacks' and crystalline oxides' values were calculated beforehand in the DFT code, with the same PAW files. A threshold shift is the vacuum step of a blank, which is the same stack with a layer of HfO₂, less this stack's.", "check_against_measurements": "This method missed its check: for six elements, differences between mean shifts were 0.32 V off, where 0.25 was allowed and predicting no change gives 0.44. That supports a large change's direction, and not its size. The other quantities are unchecked. No measured shift was compared for Cs. No measured shift was compared for Pb.", "limits": "There is no silicon channel, gate metal or fixed charge, and the layer was put at the interface by hand. The potentials have no explicit long-range electrostatics. PET-MAD's energies favour large dipoles more than r²SCAN's do, so it probably exaggerates differences between layers. The slab's free faces can set its gap. The melt's height is fixed by an assumed volume for each oxide, which the added thickness mostly repeats.", "note": "This is one small glass. Its step scatters from glass to glass by 0.6 to 1.2 V, depending on the layer, so only the mean of many is a prediction. A state's shares are as the DFT code divides it among the atoms, and another division would give other shares.", "zero_of_the_shifts": "The blank only adds HfO₂ to HfO₂, which should shift nothing, yet its vacuum step lies 0.26 ± 0.05 V from that of the stack with no layer, for an unknown cause. So the zero of these shifts is unsure by about that much, and those from the blank were mostly more negative than the measured ones.", "threshold_shift_of_all_cells_V": {"mean": -2.036, "standard_error": 0.105, "cells": 127, "mean_from_the_stack_with_no_layer": -1.767}, "r2SCAN": {"vacuum_step_hafnia_less_silica_eV": -0.773, "slab_gap_eV": 3.774, "highest_filled_state_shares": {"Si": 0.01, "O": 0.73, "Hf": 0.05, "Pb": 0.21, "Cs": 0.01}, "lowest_empty_state_shares": {"Si": 0.01, "O": 0.37, "Hf": 0.07, "Pb": 0.39, "Cs": 0.17}, "threshold_shift_V": -0.078, "largest_force_left_eV_per_angstrom": 0.271, "dopants": {"Cs": {"effective_coordination_number": 5.06, "oxygen_bond_angstrom": 3.085, "share_of_its_oxygens_on_Si": 0.65, "share_of_its_oxygens_on_Hf": 0.35}, "Pb": {"effective_coordination_number": 3.67, "oxygen_bond_angstrom": 2.351, "share_of_its_oxygens_on_Si": 0.11, "share_of_its_oxygens_on_Hf": 0.89}}, "Si_O_Si_bridges": 46, "oxygens_on_one_Si": 4, "O_O_bonds": 0}, "structure_from_the_learned_potentials": {"cell_angstrom": [10.5, 10.5, 30.0], "elements": "Si O Si O O O O O O Si O O O O Si Si O Si O Si O O O O Si O Si Si O O Si O O Si Si Si O O O Si O Si O O O Si Si Si Si O O O O O O O O O O O Si Si O O Si O O Si O O O O O O O Hf Hf O O Hf O O O Hf O O Hf O Hf O O Hf O Hf O O Hf Hf O O Hf O O Hf O O O O Hf Hf Hf O O O O O Hf O Hf O O O O O O O O Hf Hf O O O Hf Hf Hf O O O O O O Hf Hf O Pb O Pb Cs O Cs O Cs Cs O O Cs Cs", "tags": "0001010000110101000111100111100111110110010100100001100100011101111000111121211111212121212121111122121121212222111221222221121112212212122212221111111111111", "positions_angstrom": [[9.522, 5.212, 6.284], [1.116, 10.161, 7.495], [8.882, 2.516, 6.277], [1.848, 8.895, 11.146], [2.77, 6.05, 5.452], [8.396, 3.245, 12.155], [8.828, 3.955, 5.5], [6.67, 3.954, 8.85], [2.35, 8.626, 5.57], [1.227, 9.735, 5.905], [0.207, 7.606, 12.801], [8.758, 5.831, 12.284], [7.623, 1.512, 6.01], [4.28, 8.424, 9.751], [9.323, 7.994, 6.224], [3.401, 4.454, 9.027], [2.025, 3.406, 5.189], [4.542, 7.228, 8.735], [2.175, 1.933, 7.24], [2.476, 10.406, 11.245], [8.547, 1.284, 10.382], [1.892, 0.718, 12.437], [3.007, 4.043, 12.622], [5.944, 7.46, 7.916], [6.15, 8.318, 6.536], [4.112, 10.094, 11.637], [9.106, 7.259, 13.072], [9.592, 7.975, 9.291], [2.558, 0.544, 9.691], [8.635, 5.38, 7.652], [1.447, 2.0, 5.783], [6.589, 9.749, 10.42], [6.232, 2.309, 10.815], [7.39, 8.418, 10.999], [9.314, 4.462, 11.578], [1.965, 4.676, 11.645], [1.71, 0.561, 5.062], [4.271, 3.129, 9.335], [5.935, 7.859, 11.639], [3.375, 7.465, 6.02], [9.518, 6.581, 5.442], [7.633, 1.847, 11.61], [7.717, 8.217, 6.116], [4.366, 5.756, 9.378], [3.365, 7.484, 7.645], [2.111, 4.739, 6.166], [1.09, 7.518, 11.422], [8.258, 4.146, 8.627], [6.875, 0.624, 7.176], [3.033, 4.495, 7.461], [9.944, 7.774, 7.73], [7.302, 0.982, 12.862], [0.375, 4.329, 11.95], [5.924, 9.937, 6.629], [8.842, 2.826, 7.875], [0.146, 1.312, 8.938], [4.935, 7.755, 5.565], [0.576, 4.932, 6.664], [10.242, 9.147, 5.536], [0.151, 7.121, 10.161], [9.253, 0.475, 9.18], [5.798, 2.658, 9.294], [5.98, 1.523, 8.169], [9.738, 9.524, 9.739], [5.138, 9.129, 10.893], [9.032, 4.459, 9.992], [8.072, 7.573, 9.787], [1.67, 0.915, 8.392], [10.326, 1.927, 5.906], [8.086, 10.448, 8.022], [2.144, 4.394, 10.018], [2.152, 6.34, 11.708], [6.822, 1.078, 19.335], [3.55, 9.316, 19.978], [1.469, 4.688, 24.934], [1.381, 4.991, 19.674], [8.474, 6.133, 23.403], [2.916, 3.919, 19.07], [8.534, 1.138, 21.242], [10.141, 7.762, 20.809], [8.644, 7.262, 14.555], [0.961, 6.954, 16.238], [6.717, 2.297, 22.928], [10.233, 2.423, 20.819], [1.462, 2.244, 24.871], [5.007, 10.487, 17.293], [3.218, 3.54, 24.51], [8.536, 6.343, 21.279], [6.719, 3.547, 24.514], [1.43, 6.301, 21.288], [4.972, 9.938, 24.93], [3.257, 2.586, 20.761], [10.216, 7.54, 22.912], [1.57, 10.316, 19.638], [8.233, 9.953, 17.5], [6.187, 8.969, 19.417], [8.555, 4.993, 19.666], [6.769, 2.495, 20.758], [6.722, 10.267, 23.117], [8.475, 9.945, 24.928], [6.803, 7.589, 20.692], [3.222, 5.011, 23.118], [10.254, 6.417, 19.174], [8.579, 10.38, 19.37], [10.218, 10.266, 23.106], [4.929, 6.717, 21.104], [3.217, 2.29, 22.922], [3.136, 1.241, 19.247], [4.972, 0.882, 23.408], [10.222, 8.794, 24.496], [1.47, 0.878, 23.395], [10.211, 2.294, 22.916], [1.481, 1.132, 21.283], [7.166, 6.425, 19.128], [8.526, 3.655, 21.152], [8.47, 2.252, 24.88], [4.972, 6.129, 23.407], [7.106, 3.759, 19.047], [3.223, 8.792, 24.5], [6.732, 7.545, 22.921], [3.226, 7.538, 22.918], [3.224, 10.263, 23.11], [4.966, 4.69, 24.938], [10.242, 3.854, 19.179], [1.869, 9.573, 17.736], [1.471, 7.497, 24.866], [5.022, 3.664, 20.705], [1.026, 7.789, 17.89], [3.077, 7.623, 20.807], [8.482, 7.501, 24.878], [6.721, 5.018, 23.124], [8.431, 8.887, 20.829], [8.47, 0.886, 23.402], [1.471, 6.124, 23.399], [4.973, 0.109, 19.239], [4.965, 2.247, 24.884], [10.315, 1.044, 19.289], [4.977, 7.498, 24.876], [8.471, 4.695, 24.935], [10.221, 5.012, 23.114], [4.971, 1.176, 21.223], [6.727, 8.795, 24.506], [10.217, 3.541, 24.506], [1.473, 9.938, 24.921], [5.136, 4.974, 18.864], [2.457, 6.783, 18.987], [6.514, 8.868, 16.916], [2.444, 1.803, 16.622], [1.451, 3.632, 21.15], [2.842, 8.001, 14.462], [1.373, 8.841, 21.065], [5.657, 5.078, 12.206], [9.553, 4.951, 15.707], [10.297, 9.006, 19.15], [8.416, 8.498, 12.211], [9.766, 0.098, 13.972], [4.498, 1.754, 13.482]]}, "structure_after_r2SCAN": {"cell_angstrom": [10.5, 10.5, 30.0], "elements": "Si O Si O O O O O O Si O O O O Si Si O Si O Si O O O O Si O Si Si O O Si O O Si Si Si O O O Si O Si O O O Si Si Si Si O O O O O O O O O O O Si Si O O Si O O Si O O O O O O O Hf Hf O O Hf O O O Hf O O Hf O Hf O O Hf O Hf O O Hf Hf O O Hf O O Hf O O O O Hf Hf Hf O O O O O Hf O Hf O O O O O O O O Hf Hf O O O Hf Hf Hf O O O O O O Hf Hf O Pb O Pb Cs O Cs O Cs Cs O O Cs Cs", "tags": "0001010000110101000111100111100111110110010100100001100100011101111000111121211111212121212121111122121121212222111221222221121112212212122212221111111111111", "positions_angstrom": [[9.522, 5.212, 6.284], [1.116, 10.161, 7.495], [8.882, 2.516, 6.277], [1.918, 8.887, 11.154], [2.77, 6.05, 5.452], [8.398, 3.245, 12.14], [8.828, 3.955, 5.5], [6.67, 3.954, 8.85], [2.35, 8.626, 5.57], [1.227, 9.735, 5.905], [0.244, 7.601, 12.776], [8.784, 5.825, 12.253], [7.623, 1.512, 6.01], [4.32, 8.444, 9.735], [9.323, 7.994, 6.224], [3.401, 4.452, 9.022], [2.025, 3.406, 5.189], [4.542, 7.228, 8.735], [2.175, 1.933, 7.24], [2.512, 10.41, 11.252], [8.552, 1.315, 10.347], [1.942, 0.701, 12.467], [3.005, 3.967, 12.562], [5.944, 7.46, 7.916], [6.15, 8.318, 6.536], [4.16, 10.119, 11.61], [9.172, 7.224, 13.055], [9.628, 7.979, 9.301], [2.553, 0.546, 9.695], [8.635, 5.38, 7.652], [1.447, 2.0, 5.783], [6.641, 9.735, 10.426], [6.236, 2.304, 10.818], [7.418, 8.401, 11.025], [9.32, 4.448, 11.554], [1.977, 4.656, 11.61], [1.71, 0.561, 5.062], [4.274, 3.132, 9.333], [5.946, 7.861, 11.649], [3.375, 7.465, 6.02], [9.518, 6.581, 5.442], [7.65, 1.839, 11.594], [7.717, 8.217, 6.116], [4.355, 5.761, 9.384], [3.365, 7.484, 7.645], [2.111, 4.739, 6.166], [1.153, 7.512, 11.425], [8.258, 4.146, 8.627], [6.875, 0.624, 7.176], [3.033, 4.495, 7.461], [9.944, 7.774, 7.73], [7.348, 0.945, 12.83], [0.382, 4.316, 11.93], [5.924, 9.937, 6.629], [8.842, 2.826, 7.875], [0.146, 1.315, 8.925], [4.935, 7.755, 5.565], [0.576, 4.932, 6.664], [10.242, 9.147, 5.536], [0.218, 7.144, 10.146], [9.255, 0.476, 9.17], [5.8, 2.659, 9.297], [5.98, 1.523, 8.169], [9.741, 9.532, 9.747], [5.18, 9.136, 10.881], [9.051, 4.458, 9.976], [8.118, 7.558, 9.822], [1.67, 0.915, 8.392], [10.326, 1.927, 5.906], [8.086, 10.448, 8.022], [2.125, 4.382, 9.985], [2.191, 6.31, 11.688], [7.506, 0.608, 18.739], [4.26, 8.786, 19.41], [2.179, 4.16, 24.404], [2.084, 4.464, 19.166], [9.184, 5.605, 22.874], [3.606, 3.401, 18.539], [9.211, 0.609, 20.703], [10.866, 7.232, 20.297], [8.78, 7.165, 14.562], [1.667, 6.584, 15.66], [7.427, 1.769, 22.398], [10.918, 1.89, 20.284], [2.172, 1.716, 24.341], [5.713, 9.724, 16.718], [3.928, 3.012, 23.98], [9.257, 5.806, 20.752], [7.429, 3.019, 23.984], [2.151, 5.778, 20.763], [5.682, 9.411, 24.4], [3.97, 2.042, 20.224], [10.926, 7.012, 22.383], [2.291, 9.773, 19.138], [8.921, 9.32, 17.009], [6.965, 8.55, 19.032], [9.258, 4.475, 19.133], [7.444, 1.971, 20.214], [7.432, 9.739, 22.587], [9.185, 9.417, 24.398], [7.532, 7.085, 20.205], [3.932, 4.483, 22.588], [10.97, 5.891, 18.631], [9.222, 9.819, 18.871], [10.928, 9.738, 22.577], [5.646, 6.194, 20.556], [3.927, 1.762, 22.393], [3.833, 0.722, 18.672], [5.682, 0.354, 22.878], [10.932, 8.266, 23.966], [2.18, 0.35, 22.866], [10.921, 1.766, 22.387], [2.19, 0.602, 20.741], [7.896, 5.958, 18.607], [9.232, 3.127, 20.606], [9.18, 1.724, 24.35], [5.682, 5.602, 22.877], [7.777, 3.285, 18.536], [3.933, 8.264, 23.971], [7.442, 7.017, 22.392], [3.936, 7.01, 22.388], [3.934, 9.735, 22.58], [5.676, 4.163, 24.408], [10.952, 3.319, 18.621], [2.528, 9.071, 17.2], [2.181, 6.969, 24.336], [5.707, 3.165, 20.185], [1.723, 7.268, 17.383], [3.797, 7.106, 20.275], [9.192, 6.973, 24.349], [7.431, 4.49, 22.595], [9.175, 8.354, 20.361], [9.18, 0.358, 22.872], [2.181, 5.597, 22.87], [5.671, -0.42, 18.602], [5.675, 1.72, 24.354], [10.989, 0.519, 18.751], [5.687, 6.97, 24.347], [9.181, 4.167, 24.405], [10.931, 4.484, 22.584], [5.669, 0.672, 20.677], [7.437, 8.267, 23.976], [10.927, 3.013, 23.976], [2.183, 9.411, 24.391], [5.819, 4.513, 18.37], [3.172, 6.26, 18.466], [7.288, 8.032, 16.49], [2.2, 1.585, 16.438], [2.142, 3.1, 20.622], [3.616, 8.363, 14.414], [2.104, 8.311, 20.563], [5.616, 5.081, 12.272], [10.26, 4.696, 15.14], [11.011, 8.492, 18.666], [8.411, 8.467, 12.27], [9.755, 0.008, 14.111], [4.596, 1.739, 13.54]]}, "run_times": ["melt and quench of 2 cells with the learned potential PET-MAD, 64 runs (157 atoms): 2,016 to 4,639 s each on 4 vCPUs (AMD EPYC, Intel Xeon).", "r²SCAN relaxation, 127 runs (157 atoms): 111 to 1,214 s each on 16 vCPUs (AMD EPYC, Intel Xeon).", "HSE06 single point, 4 runs (157 atoms): 427 to 659 s each on 16 vCPUs (AMD EPYC)."]}